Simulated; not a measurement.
{"formula": "Sr2Pt5Au5", "space_group": "Pmmm", "property": "orbital make-up of the electronic states", "method": {"name": "r²SCAN, with Löwdin's projections of the states", "program": "our DFT code", "known_error": "In our tests on 61 crystals, our DFT code and VASP agreed within 0.05 eV on a centre and 1 point on a share nine times in ten, but another choice of orbitals often changes a share by 10 to 60% of itself, and typically moves a centre by 0.1 eV, or by 0.3 for an early metal's d and 0.7 for a metal's p."}, "notes": ["Our DFT code projects the states on free atoms' orbitals, made orthogonal by Löwdin's method, and our own script averages over energy, so counts and shares are approximate.", "A shell's centre is the mean energy of the middle 80% of its filled states, over all its element's atoms, and its marks are the means around their 10% and 90% points. Its count includes its share of the bonds, so a formally empty shell has one too.", "Energies are from the Fermi level, and states are counted down to −12 eV. A shell may have gaps between its marks, so its centre is a mean and needn't be a level. Weight in a distant band can pull a mark far out, and the centre too.", "Densities of states are of both spins, and are converged to about 5%, except beside narrow peaks and in dips. Those at the Fermi level are averaged over about 0.1 eV, so beside a steep edge they take in its tail.", "The rest of the states lies in shells that aren't named, such as most elements' outer s, or in no orbital, as between the atoms. Most metals' empty p shells aren't projected on, so their neighbours' counts and shares take in part of that weight.", "The empty d shell of Sr is projected on for the shares, and not for the counts.", "The d shell of Sr is wide enough to take in part of the neighbours' states, so its weight at the Fermi level can be too high.", "These states are calculated without spin–orbit coupling, which would split Au 5d and Pt 5d."], "structure": {"cell": {"a": 4.508, "b": 5.507, "c": 9.613}, "sites": [["Sr", "1a", 0, 0, 0], ["Sr", "1g", 0, 0.5, 0.5], ["Pt", "1d", 0.5, 0, 0.5], ["Pt", "4v", 0.5, 0.251, 0.2542], ["Au", "1f", 0.5, 0.5, 0], ["Au", "2q", 0, 0, 0.3325], ["Au", "2r", 0, 0.5, 0.1747]], "relaxed_in": "r²SCAN", "starting_structure": "a calculated one from the Alexandria database"}, "values": {"filled_shells": {"Pt 5d": {"electrons_per_atom": 9.2, "centre_eV": -2.73, "lower_mark_eV": -5.5, "upper_mark_eV": -0.9}, "Au 5d": {"electrons_per_atom": 9.7, "centre_eV": -4.44, "lower_mark_eV": -6.0, "upper_mark_eV": -2.2}}, "states_at_the_fermi_level_per_eV_per_atom": 0.38, "mean_states_per_eV_per_atom_in_ranges_from_the_fermi_level": {"−1.5 to 0 eV": 0.82, "−0.3 to 0 eV": 0.56, "0 to 0.3 eV": 0.34, "0 to 1.5 eV": 0.31}, "shares_at_the_fermi_level_percent": {"Pt 5d": 62, "Au 5d": 13, "Sr 4d": 4, "the rest": 21}, "states_at_the_fermi_level_per_eV_per_atom_of_its_element": {"Sr 4d": 0.091, "Pt 5d": 0.57, "Au 5d": 0.12}}, "ground_state": {"method": "r²SCAN", "program": "our DFT code", "energy_above_hull_meV_per_atom": 0, "magnetic_order": "none"}, "notes_on_the_results": {"notes": ["Within 1.5 eV of the Fermi level the density of states, per eV and atom and averaged over about 0.1 eV, is highest (1.48) at the lower end of that range. Within 1.5 eV of the Fermi level it is lowest (0.26) at +1.10 eV."]}, "run_times": {"this_property": ["Our DFT code, r²SCAN single point with density of states, 2 runs (12 atoms, 224 k-points, 1,260-point k-mesh for the density of states): 33 to 42 s each on 16 vCPUs (AMD EPYC).", "Of these, the runs added for the analysis of the shells (methods run: r²SCAN) used 8.8 vCPU-minutes.", "Of these, the runs added for the analysis of the Fermi level (methods run: r²SCAN) used 11 vCPU-minutes.", "A calculation may also rest on runs that weren't added for it."]}}